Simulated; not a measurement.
{"formula": "NaVF3", "space_group": "Pnma", "property": "Bader charges", "method": {"name": "r²SCAN+U (U = 1 eV on V), with Bader's analysis of the density", "program": "our DFT code", "known_error": "In our tests on over 100 crystals, our DFT code's and VASP's mean charges of an element differed by 0.01 e in the median, and by about 0.3 e at most, in perchlorates, where our DFT code's match a calculation with all the electrons."}, "notes": ["A Bader charge is not an oxidation state: in a salt it's usually smaller, and in an alloy it also counts how the atoms share the space.", "Our own script averages the atoms' charges, and gives any maximum of the density on a bond between two like atoms of a non-metal or metalloid to those atoms.", "The remaining notes are on the crystal's structure and ground state.", "In our tests on five chlorides and bromides, the gap in r²SCAN with a U was up to 1.5 eV too narrow. We have tested no fluoride, whose gap may be several eV too narrow.", "r²SCAN+U can choose the wrong magnetic order, or give one to a crystal that really has none."], "caution": "The crystal's structure or ground state is in some doubt; see the notes after the results.", "values": {"mean_charges_e": {"Na": 0.91, "V": 1.61, "F": -0.84}, "mean_basin_volumes_Å3": {"Na": 8.1, "V": 10.3, "F": 14.1}}, "structure": {"cell": {"a": 5.692, "b": 7.844, "c": 5.451}, "sites": [["Na", "4c", 0.0613, 0.25, 0.4822], ["V", "4a", 0, 0, 0], ["F", "4c", 0.4481, 0.25, 0.6193], ["F", "8d", 0.196, 0.5625, 0.6912]], "relaxed_in": "r²SCAN+U (U = 1 eV on V)", "starting_structure": "a calculated one from the Alexandria database"}, "ground_state": {"method": "r²SCAN+U", "program": "our DFT code", "energy_above_hull_meV_per_atom": 0, "magnetic_order": "antiferromagnetic"}, "notes_on_the_results": {"notes": ["The remaining notes are on the crystal's structure and ground state.", "In rougher runs, whose k-points may differ, another magnetic order lies only 2.2 meV per V above the one that is given, and has a gap in r²SCAN+U that is about 0.3 eV narrower."]}, "run_times": {"this_property": ["Our DFT code, r²SCAN+U single point with Bader charges (20 atoms, 150 k-points, spin-polarised): 70 s on 16 vCPUs (Intel Xeon)."]}}